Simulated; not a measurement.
{"formula": "Sr7Bi3O2", "space_group": "I4/mmm", "property": "relaxed structure and formation energy", "method": {"name": "r²SCAN+rVV10", "program": "our DFT code", "known_error": "On compounds with a large volume per atom in our tests, it missed measured formation enthalpies by 0.06 eV per atom and volumes by 1.7% on average. Its competing phases and elements may have used one too. Put on one zero, their energies agreed within 0.13 meV per atom in nine of ten, but about one magnetic run in fifty ended in another state."}, "notes": ["A learned potential took the relaxation's first steps, and DFT finished it. No distortion of lower symmetry was looked for, except any that an order of spins or orbitals brings, so the crystal may be unstable against one.", "The values with spin–orbit coupling rest on a further run, with no atom moved. All the others leave it out. In our tests on six compounds, our DFT code and VASP differed by 0.01 eV per atom on average in the coupling's effect on the formation energy.", "The hull is built from a list of measured and predicted phases of these elements, in the same method. Most of those were relaxed by a learned potential and then loosely by DFT, which in a few left the potential's cell as it was.", "Without spin–orbit coupling, which lowers free atoms of Tl, Pb, Bi and Po, the cohesive energy is too high.", "The states at the Fermi level are averaged over about 0.1 eV.", "A label such as Sr1 counts that element's sites, in the structure's order.", "The formation energy is relative to fcc Sr (ferromagnetic in r²SCAN+rVV10, unlike the real metal; the moments lower it by about 8 meV per atom), rhombohedral Bi and O₂ molecules.", "Our list of phases has no other structure of this formula, so none was compared."], "structure": {"cell": {"a": 5.038, "c": 28.02}, "sites": [["Sr", "2a", 0, 0, 0], ["Sr", "4e", 0, 0, 0.2003], ["Sr", "8g", 0, 0.5, 0.0941], ["Bi", "2b", 0, 0, 0.5], ["Bi", "4e", 0, 0, 0.3207], ["O", "4e", 0, 0, 0.09]], "relaxed_in": "r²SCAN+rVV10", "before_relaxation": {"source": "a calculated one from the Alexandria database", "space_group": "I4/mmm", "cell": {"a": 5.07, "c": 29.092}, "sites": [["Sr", "2a", 0, 0, 0], ["Sr", "4e", 0, 0, 0.203], ["Sr", "8g", 0, 0.5, 0.0944], ["Bi", "2b", 0, 0, 0.5], ["Bi", "4e", 0, 0, 0.321], ["O", "4e", 0, 0, 0.0868]]}}, "values": {"formation_energy_eV_per_atom": -1.722, "energy_above_hull_meV_per_atom": 54, "cohesive_energy_eV_per_atom": 3.97, "band_gap_eV": 0.0, "states_at_fermi_level_per_eV_per_atom": 0.32, "unenhanced_sommerfeld_coefficient_mJ_per_K2_per_mol_of_atoms": 0.75, "density_g_per_cm3": 5.94, "volume_Å3_per_atom": 29.63, "magnetic_order": "none", "formation_energy_with_spin_orbit_eV_per_atom": -1.702, "band_gap_with_spin_orbit_eV": 0.0, "states_at_fermi_level_with_spin_orbit_per_eV_per_atom": 0.32, "dimensions_of_bonding": 3, "is_polar": false, "nearest_neighbours_Å": {"Sr–O": 2.52, "Sr–Bi": 3.37}, "neighbours": {"Sr1": "2 O at 2.52 Å (180° apart) and 4 Bi at 3.56 Å", "Sr2": "1 O at 3.09 Å and 5 Bi (1 at 3.37 and 4 at 3.61 Å)", "Sr3": "2 O at 2.52 Å (175° apart), 4 Bi (2 at 3.47 and 2 at 3.65 Å) and 6 Sr (4 at 3.56 and 2 at 3.65 Å)", "Bi1": "12 Sr (4 at 3.56 and 8 at 3.65 Å) [cuboctahedron]", "Bi2": "9 Sr (1 at 3.37, 4 at 3.47 and 4 at 3.61 Å)", "O": "6 Sr (5 at 2.52 and 1 at 3.09 Å) [OSr₆ octahedron, uneven bonds]"}, "lowest_mixture_of_other_formulas": [{"formula": "Sr4Bi2O", "space_group": "I4mm", "share_of_atoms": 0.875, "formation_energy_eV_per_atom": -1.739, "structure_is_from": "the Materials Project"}, {"formula": "SrO", "space_group": "Fm-3m", "share_of_atoms": 0.083, "formation_energy_eV_per_atom": -3.043, "structure_is_from": "the Materials Project"}, {"formula": "Sr", "share_of_atoms": 0.042}], "energy_above_that_mixture_meV_per_atom": 54}, "notes_on_the_results": {"notes": ["The relaxed crystal is itself among the listed phases, one from Alexandria.", "No moments survive from a start with parallel spins."]}, "run_times": {"relaxation_and_ground_state": ["The learned potential PET-MAD, first guess at the structure, which DFT may not use (12 atoms): 13 s on 4 vCPUs (AMD EPYC).", "Our DFT code, r²SCAN+rVV10 single point, 3 runs (12 atoms): from 8 s (25 k-points, spin-polarised) to 15 s (100 k-points, spin-polarised, light settings) on 4 vCPUs (AMD EPYC), summing to 34 s.", "Our DFT code, r²SCAN+rVV10 single point (12 atoms, 256 k-points): 8 s on 16 vCPUs (AMD EPYC).", "Our DFT code, r²SCAN+rVV10 relaxation (12 atoms, 128 k-points, 6 steps): 9 s on 16 vCPUs (AMD EPYC).", "Our DFT code, r²SCAN+rVV10 single point with band energies (12 atoms, 128 k-points, bands at 91 k-points): 15 s on 16 vCPUs (AMD EPYC).", "Our DFT code, r²SCAN+rVV10 single point with density of states (12 atoms, 49 k-points, 392-point k-mesh for the density of states): 8 s on 16 vCPUs (AMD EPYC).", "Our DFT code, r²SCAN+rVV10+SOC single point with density of states (12 atoms, 49 k-points, 392-point k-mesh for the density of states): 22 s on 16 vCPUs (AMD EPYC).", "Together these used 20 vCPU-minutes."]}}